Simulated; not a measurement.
{"film": "amorphous In–Mg oxide (In:Mg = 5:1)", "defect": "a proton", "series": "Protons in whole cells of amorphous oxides, from film to film", "method": "Plane-wave PAW DFT in our DFT code, at the one k-point (¼, ¼, ¼) and at the film's own fixed lattice. r²SCAN found the structures, with the middle of a smooth cutoff at 330 eV in the searches and then at 540 eV. HSE06, DD-PBE0 and HISS are single points at those structures, at 510 eV. DD-PBE0 has 1/ε∞ = 0.254 of exact exchange, by the film's calculated ε∞, and HISS is a double range-separated hybrid. An even number of electrons was relaxed without spin, and then tested for a lower magnetic state in r²SCAN, but not in the hybrids. \"HSE06, relaxed\" has each structure converged again in HSE06. The search alone was at the k-point (½, ½, ½). A site is named by the metals about its O in the perfect film. The proton was relaxed from three starts on every O, and from more on the lower ones, with no anneal of the film. The hydride was relaxed in holes throughout the cell, and again about the lowest. A minimum or a hop wasn't kept if its atoms that move over 0.5 Å are 20 or more, and form a chain across the cell, and so join their own images. A glass can relax for good when it's disturbed. So at low or limiting minima the defect was undone and the film relaxed, and any gain of over 0.05 eV was added back there, and at each minimum that is nearer to that film than to the first. That test can miss a gain, so a low site may still owe some of its depth to one. It can also find a gain that a form hadn't taken, which puts that form too high. At −1, H was also searched throughout the cell as a hydroxyl beside two electrons that metals trap, mostly by drawing two metals together as the O between them made way, or by making room for a lone pair on any Sn, Sb or Ge. That search was at (¼, ¼, ¼), and passed over any form whose undoing left the glass itself lower. Each such form has its own correction for images. It had no hops, so how fast it arises is unknown. Hops between those minima were then tried in rounds, the likeliest to carry the flow first, by nudged elastic bands or from guessed saddles, and each saddle was converged and relaxed down both sides. It gets the lesser of their gains, and lies no lower than either. A converged elastic band also joins its own ends, at its top, and a low one that failed to was run longer, with twice the images. A band can step over a narrow saddle or a gain, or pass through a minimum or a hop that spans the cell, and so may join its ends too low. The search paired only minima whose O lie within 3.5 Å in the perfect film, and tried at most two hops between two O. But the film can shift two O together, so a last stage also allowed pairs whose O lie further apart, and any hop that was guessed to be low. It tried those that were likely to lower the way across, in up to six rounds. The long-range barrier is the top of the lowest way that was found from a site to its own periodic image, over the cell's lowest site, without the zero-point energy. The diffusivity D is that of one defect in equilibrium on the whole periodic network, as the mean of three axes. The search aims at the lowest way in any direction, so D is often that of one channel, which repeats from cell to cell. Rates are from harmonic transition-state theory with quantum modes and no thermal expansion, times Skodje and Truhlar's tunnelling factor for a parabolic barrier. A prefactor is one saddle's rate divided by exp(−barrier/kT), so it includes the zero-point energy, which the barrier leaves out. Every method's rate has r²SCAN's prefactor, in which any other mode within 15 cm⁻¹ of zero counts as 15. The modes are the whole cell's, at the search's settings. A site's share of the time includes its vibrations' free energy, and a rate from the lowest site counts only for that site's share. Only the sites and saddles that matter most were converged at 540 eV, and have their own hybrids and modes. The rest keep the search's energies, moved as those moved on average, though a hybrid can reorder them by a few tenths of an eV. A step's free energy is never taken as lower than that of either end. Where unconverged minima more than halved D in that way, the weightiest were converged too. A missed hop would make D too low, and a missed deeper site too high. A real film also has rarer and deeper sites than one cell, and other defects that trap, so fewer defects should move more slowly there. A formation energy has the Fermi level at the same method's conduction edge, with the atoms at rest, counts O from ½O₂ and H from ½H₂, and has Kumagai and Oba's correction for a charge's images, as the mean over the cell's converged structures at that charge. The level is the Fermi level at which the lowest forms that were found at the two charges tie, wherever they lie in the cell. It's counted from that edge, so one in the gap is negative. D at the edge is for the Fermi level at the conduction edge, if the proton freely becomes the cell's lowest hydride or, where that was searched, its lowest hydroxyl beside two trapped electrons, which are assumed not to move. It counts H's own three modes in each. A hydride can in fact hop, which may raise it by several decades where the (+1/−1) level is in the gap, while a lower form at −1 would lower it. A metal counts as bonded to O and to H within 2.65 and 2.45 Å for In and 2.65 and 2.45 Å for Mg. A bond to O is broken or made if it passes that by 0.15 Å on both sides.", "film's_making": "The film is modelled by 6 cubic and periodic cells of 145 atoms, with no surface and no hydrogen of their own. They're fully oxidised (In at +3, Mg at +2), so no cation dopes them, and they have no carriers. A learned potential cooled each from a melt, at 30 K/ps from 1,900 to 700 K, at no pressure. Its cations began mixed at random, and cells so small can't show whether they would separate. 2 more of this film's cells were dropped for beginning to crystallise. r²SCAN relaxed the cells to zero pressure, though a cube keeps a shear stress, mostly of 1 to 2 GPa, and aged them: it put a vacancy (neutral, and +2) or a proton at each O, or a hydride beside each metal atom, relaxed, undid that and relaxed again, and kept forms that were over 0.04 eV lower with no O–O or metal–metal bond. A wider search can still find lower ones. A sputtered or ALD film isn't made so, and its structure may differ.", "known_errors": "The following tests are of the same methods in amorphous In–Ga–Zn oxides, and not in this film. In six cells of different compositions, r²SCAN's search went on with more starts at every O and about 70% more hops, but within its limits on which minima it pairs. That moved the barrier by at most 0.04 eV (3%), and D at 300 °C by at most 0.4 of a decade. An anneal by a learned potential, of 32 ps at up to 900 K, then led to a deeper site in two, by 0.12 and 0.18 eV (9 and 15% of the barrier, and about a decade in D), or in all six, by up to 0.5, if changes that span the cell count. In 14 cells the lowest site and the two weightiest saddles were converged again in a cell eight times as large, in r²SCAN at the lower cutoff and with no new search. The heights of 27 saddles moved by 0.12 eV (root mean square; 9% of the mean barrier), and by up to 0.3, while 1 didn't converge. None of those cells was of lowered density. Some of a site's depth in a hybrid may be a gain of the film's that r²SCAN lacks. The remaining tests were of single hops in such films. At the full cutoff and with opposite finite differences, 12 hops' r²SCAN prefactors moved by 0.08 of a decade (root mean square; 20%), but the harmonic approximation itself wasn't tested. At the same structures, 31 r²SCAN barriers differed in VASP by 0.05 eV (root mean square; 6%). Against the RPA at the same structures, 36 barriers of defects with H were on average 12% lower in r²SCAN, and 7 to 8% in HSE06 and DD-PBE0, while HISS's scattered by 12%. For 24 of bare vacancies, the root mean square difference was 5% in HSE06 and DD-PBE0, 10% in r²SCAN and 14% in HISS.", "lab_check": "Nothing that this method gives for defects in this film has been checked against measurements. Against six measured amorphous oxides with Sn or Mg, HSE06's gaps were on average 31% too narrow, and HISS's and DD-PBE0's 12 and 15% off (root mean squares). What follows is of the same method in oxides of In, Ga and Zn alone. For H⁺ in crystalline In₂O₃, HSE06's diffusivity at 450 °C was 6 times the measured one, within our bar of 30 times, but its activation energy was 44% (0.21 eV) too high, which misses our bar of 25%. In amorphous InGaZnO₄, HSE06's diffusivity (a geometric mean of eight cells) was off from four measured ones by a factor of 12 (from the logarithms' root mean square), within the bar of 30, being about 12 times too low at 100 °C and 19 times too high at 400. Its activation energy was 54% (0.44 eV) over the slope through those four, which misses the bar of 25%, and the other methods' were 46 to 68% over. The search was widened after the first comparison, in which HSE06 had a factor of 14 and 61%. The four are from one study, by way of a later paper's figure, of films rich in H whose ratio we took to be 1:1:1, and don't lie on one line: deuterium's slope up to 200 °C is 0.89 eV, and H's from 300 °C is 1.29. In crystalline ZnO, where we set no bar as measured slopes disagree, HSE06's diffusivity at 300 °C was about 85 times two measured ones, which traps may lower. Models of films' anneals and transistors' drift that were built on like calculations have missed their tests against measurements.", "cell": {"name": "cell 4", "atoms": "In50 Mg10 O85", "side_Å": 12.34, "film's_density_g/cm³": 6.47, "defects_per_cm³": "5e+20"}, "search": "387 relaxations and 361 tried hops (1 of them in the last stage) gave 270 minima and 299 saddles that were kept. Of those, 7 sites and 12 tops were converged at 540 eV and kept, which in r²SCAN at 300 °C have 92% of the defect's time and 52% of the resistance. The main ones are given.", "lowest_sites": [{"site": "O 120 (In3Mg)", "hydrogen": [{"nearest_O_Å": 0.971, "next_O_Å": 2.31, "between_those_O_Å": 3.12, "nearest_O's_metals": "Mg at 2.12 Å (5 O), In at 2.17 Å (5 O), In at 2.28 Å (6 O)", "Bader_charge_e": 0.59}], "film's_change": {"furthest_move": "In by 0.85 Å", "move_over_0.5_Å": "2 In and 1 O", "bonds_broken": "2 In–O", "bonds_made": "2 In–O"}, "over_the_lowest_eV": {"r²SCAN": 0.0, "HSE06": 0.03, "DD-PBE0": 0.03, "HISS": 0.1, "HSE06, relaxed": 0.03}, "share_of_the_defect's_time_in_r²SCAN": {"100 °C": "62%", "400 °C": "28%"}}, {"site": "O 144 (In4)", "hydrogen": [{"nearest_O_Å": 0.995, "next_O_Å": 1.77, "between_those_O_Å": 2.76, "nearest_O's_metals": "In at 2.24 Å (6 O), In at 2.35 Å (6 O)", "Bader_charge_e": 0.6}], "film's_change": {"furthest_move": "In by 0.60 Å", "move_over_0.5_Å": "2 In", "bonds_broken": "2 In–O", "bonds_made": "1 In–O"}, "over_the_lowest_eV": {"r²SCAN": 0.05, "HSE06": 0.0, "DD-PBE0": 0.0, "HISS": 0.0, "HSE06, relaxed": 0.0}, "share_of_the_defect's_time_in_r²SCAN": {"100 °C": "2%", "400 °C": "2%"}}], "lowest_way_across_in_r²SCAN": {"steps": 20, "sites": "O 111 (In3Mg), O 90 (In2Mg2), O 71 (In2Mg2), O 92 (Mg4), O 113 (In2Mg), O 63 (In4), O 89 (In3), O 137 (In3Mg), O 83 (In2Mg2), O 111 (In3Mg)"}, "limiting_steps": [{"step": "the proton moves to another O", "top": "a saddle", "sites": ["In2Mg", "In3Mg"], "H_moves_Å": 2.07, "film's_change": {"furthest_move": "O by 0.68 Å", "move_over_0.5_Å": "1 O and 1 In", "bonds_broken": "2 In–O and 1 Mg–O", "bonds_made": "1 In–O and 2 Mg–O"}, "hydrogen": [{"nearest_O_Å": 1.222, "next_O_Å": 1.24, "between_those_O_Å": 2.45, "nearest_O's_metals": "Mg at 1.98 Å (4 O), In at 2.21 Å (6 O), In at 2.35 Å (6 O)", "Bader_charge_e": 0.6}], "atoms_within_3.5_Å_of_the_moving_H_xyz": "H 0.00 0.00 0.00; O -1.07 -0.55 -0.22; O 1.12 0.54 0.03; In 1.36 -0.61 -1.66; O -0.48 1.24 2.12; Mg 0.47 2.50 0.74; In -2.24 1.16 0.88; Mg 1.71 0.54 2.07; O -1.65 2.05 -1.07; O 1.33 -1.41 2.18; In -2.13 0.20 -2.00; In -0.78 -1.14 2.60; Mg -1.61 -2.45 -0.31; O 1.01 -2.63 -1.18; O -0.43 -0.56 -3.02; O -0.69 -2.87 1.33; In 1.49 -3.02 0.84", "imaginary_wavenumber_cm⁻¹": 968, "over_the_lowest_site_eV": {"r²SCAN": 0.98, "HSE06": 1.0, "DD-PBE0": 1.01, "HISS": 1.18, "HSE06, relaxed": 0.95}, "prefactor_from_r²SCAN's_lowest_site_THz": {"100 °C": 180.0, "200 °C": 68.0, "300 °C": 38.0, "400 °C": 26.0}, "share_of_the_network's_resistance_in_r²SCAN": {"100 °C": "20%", "400 °C": "10%"}}, {"step": "the proton moves to another O", "top": "a saddle", "sites": ["In4", "In3"], "H_moves_Å": 2.41, "film's_change": {"furthest_move": "In by 0.50 Å", "bonds_broken": "1 In–O", "bonds_made": "1 In–O"}, "hydrogen": [{"nearest_O_Å": 1.206, "next_O_Å": 1.28, "between_those_O_Å": 2.48, "nearest_O's_metals": "In at 2.16 Å (5 O), In at 2.23 Å (6 O), In at 2.25 Å (5 O)", "Bader_charge_e": 0.59}], "atoms_within_3.5_Å_of_the_moving_H_xyz": "H 0.00 0.00 0.00; O -0.92 0.70 0.36; O 0.98 -0.76 -0.31; In 0.27 -1.44 1.84; O 0.72 2.04 -1.21; O 1.42 0.54 2.02; In -0.29 -1.98 -1.58; In 0.48 2.20 1.22; O -0.95 -2.39 0.30; In -1.41 1.62 -1.52; In 1.99 0.40 -1.79; O 0.44 -0.59 -2.99; In -3.04 0.31 0.99; O -2.05 -0.93 2.39", "imaginary_wavenumber_cm⁻¹": 1047, "over_the_lowest_site_eV": {"r²SCAN": 1.05, "HSE06": 1.18, "DD-PBE0": 1.19, "HISS": 1.43, "HSE06, relaxed": 1.19}, "prefactor_from_r²SCAN's_lowest_site_THz": {"100 °C": 3500.0, "200 °C": 1100.0, "300 °C": 560.0, "400 °C": 350.0}, "share_of_the_network's_resistance_in_r²SCAN": {"100 °C": "12%", "400 °C": "11%"}}, {"step": "the proton turns on its O", "top": "a saddle", "sites": ["In3Mg"], "H_moves_Å": 0.98, "film's_change": {"furthest_move": "O by 0.20 Å"}, "hydrogen": [{"nearest_O_Å": 0.971, "next_O_Å": 1.99, "between_those_O_Å": 2.63, "nearest_O's_metals": "In at 2.15 Å (6 O), In at 2.21 Å (6 O), In at 2.26 Å (6 O), Mg at 2.32 Å (6 O)", "Bader_charge_e": 0.59}], "atoms_within_3.5_Å_of_the_moving_H_xyz": "H 0.00 0.00 0.00; O 0.49 0.79 0.27; O 0.80 -1.82 0.13; O -1.72 -0.18 -1.11; Mg -1.75 0.99 0.83; Mg -1.15 -1.98 -0.30; O -1.27 -0.89 1.76; In 2.31 -0.25 -0.41; In 0.65 2.52 -1.01; In 1.17 1.36 2.35; In -0.45 -0.49 -2.94; O 1.60 -0.56 -2.52; O -1.32 2.77 -0.25; In 0.51 -1.95 2.36; O -0.89 1.95 2.40; O 3.01 0.55 1.54; O 0.02 1.72 -2.96; O 2.77 1.71 -1.17", "imaginary_wavenumber_cm⁻¹": 262, "over_the_lowest_site_eV": {"r²SCAN": 0.88, "HSE06": 1.01, "DD-PBE0": 1.01, "HISS": 1.22, "HSE06, relaxed": 1.01}, "prefactor_from_r²SCAN's_lowest_site_THz": {"100 °C": 830.0, "200 °C": 690.0, "300 °C": 620.0, "400 °C": 580.0}, "share_of_the_network's_resistance_in_r²SCAN": {"100 °C": "9%", "400 °C": "7%"}}, {"step": "the proton moves to another O", "top": "a saddle", "sites": ["In2Mg2", "In3Mg"], "H_moves_Å": 1.57, "film's_change": {"furthest_move": "In by 0.38 Å", "bonds_made": "2 In–O"}, "hydrogen": [{"nearest_O_Å": 1.189, "next_O_Å": 1.26, "between_those_O_Å": 2.44, "nearest_O's_metals": "Mg at 2.07 Å (5 O), In at 2.21 Å (5 O), In at 2.31 Å (5 O), Mg at 2.36 Å (6 O)", "Bader_charge_e": 0.59}], "atoms_within_3.5_Å_of_the_moving_H_xyz": "H 0.00 0.00 0.00; O -0.98 -0.48 -0.48; O 0.93 0.42 0.74; Mg -1.08 0.65 1.59; Mg -0.48 -2.29 0.39; In 1.29 2.21 -0.31; O -0.71 2.46 0.41; In 0.20 -0.88 -2.44; O 0.63 1.34 -2.33; O 1.44 -2.26 0.79; In 2.74 -0.60 0.18; O -0.65 -1.25 2.43; O 2.21 -0.96 -1.96; In -2.95 -0.17 -1.41; O -0.29 -2.81 -1.73; O -0.26 1.64 3.07", "over_the_lowest_site_eV": {"r²SCAN": 0.99, "HSE06": 1.13, "DD-PBE0": 1.14, "HISS": 1.38, "HSE06, relaxed": 1.1}, "share_of_the_network's_resistance_in_r²SCAN": {"100 °C": "5%", "400 °C": "7%"}, "sets_the_barrier_in": ["r²SCAN"]}, {"step": "the proton moves to another O", "top": "a saddle", "sites": ["In4", "In4"], "H_moves_Å": 3.15, "film's_change": {"furthest_move": "O by 1.51 Å", "move_over_0.5_Å": "5 O and 1 In", "bonds_broken": "4 In–O", "bonds_made": "5 In–O"}, "hydrogen": [{"nearest_O_Å": 1.188, "next_O_Å": 1.21, "between_those_O_Å": 2.36, "nearest_O's_metals": "In at 2.11 Å (6 O), In at 2.11 Å (6 O), In at 2.63 Å (6 O)", "Bader_charge_e": 0.58}], "atoms_within_3.5_Å_of_the_moving_H_xyz": "H 0.00 0.00 0.00; O -0.47 -0.07 1.09; O 0.41 -0.34 -1.08; In -1.10 -1.81 0.06; In 0.70 2.17 0.36; In 2.02 -1.18 -0.05; O 2.49 0.98 0.30; O -1.39 2.42 0.59; O 0.86 -2.61 0.95; O -2.65 -0.80 -1.03; In -2.71 1.24 -0.52; In 0.32 0.82 -2.91; In 0.10 -0.06 3.12; O 1.19 2.49 -1.69; O 0.63 2.02 2.48; O -1.86 1.25 -2.56", "imaginary_wavenumber_cm⁻¹": 769, "over_the_lowest_site_eV": {"r²SCAN": 1.18, "HSE06": 1.15, "DD-PBE0": 1.15, "HISS": 1.24, "HSE06, relaxed": 1.15}, "prefactor_from_r²SCAN's_lowest_site_THz": {"100 °C": 640.0, "200 °C": 300.0, "300 °C": 180.0, "400 °C": 130.0}, "share_of_the_network's_resistance_in_r²SCAN": {"100 °C": "1%", "400 °C": "3%"}, "sets_the_barrier_in": ["HISS"]}, {"step": "the proton moves to another O", "top": "a saddle", "sites": ["In4", "In4"], "H_moves_Å": 3.18, "film's_change": {"furthest_move": "O by 0.42 Å", "bonds_broken": "1 In–O"}, "hydrogen": [{"nearest_O_Å": 1.187, "next_O_Å": 1.29, "between_those_O_Å": 2.43, "nearest_O's_metals": "In at 2.20 Å (6 O), In at 2.21 Å (6 O), In at 2.25 Å (5 O)", "Bader_charge_e": 0.58}], "atoms_within_3.5_Å_of_the_moving_H_xyz": "H 0.00 0.00 0.00; O 0.81 0.12 0.86; O -1.17 -0.22 -0.51; In -1.22 0.48 1.65; In 1.46 -0.99 -1.60; O 0.56 -2.64 -0.23; In 1.04 -1.88 1.77; O 2.32 0.96 -1.26; In -1.74 -2.24 -0.08; O -1.25 -1.64 2.01; O -0.21 1.37 -2.60; O -1.44 2.45 1.17; In -2.18 0.96 -2.04; In 2.12 1.81 1.57; O -0.05 -1.77 -2.85", "imaginary_wavenumber_cm⁻¹": 1096, "over_the_lowest_site_eV": {"r²SCAN": 1.04, "HSE06": 1.09, "DD-PBE0": 1.1, "HISS": 1.27, "HSE06, relaxed": 1.08}, "prefactor_from_r²SCAN's_lowest_site_THz": {"100 °C": 450.0, "200 °C": 150.0, "300 °C": 83.0, "400 °C": 55.0}, "share_of_the_network's_resistance_in_r²SCAN": {"100 °C": "1%", "400 °C": "1%"}, "sets_the_barrier_in": ["HSE06", "DD-PBE0", "HSE06, relaxed"]}], "long-range_barrier_eV": {"r²SCAN": 0.98, "HSE06": 1.09, "DD-PBE0": 1.1, "HISS": 1.24, "HSE06, relaxed": 1.08}, "its_range_across_methods": {"eV": 0.26, "percent_of_their_mean": 23}, "that_barrier_plus_the_lowest_site's_formation_energy_eV": {"r²SCAN": -0.21, "HSE06": -0.07, "DD-PBE0": 0.25, "HISS": 0.27, "HSE06, relaxed": -0.04}, "level_(+1/−1)_between_the_lowest_forms,_with_H⁻_alone_at_−1,_from_the_conduction_edge_eV": {"r²SCAN": 1.27, "HSE06": 1.18, "DD-PBE0": 0.87, "HISS": 0.9, "HSE06, relaxed": 1.13}, "that_level_with_the_lower_of_H⁻_and_a_hydroxyl_beside_two_trapped_electrons_eV": {"r²SCAN": 0.89, "HSE06": 0.77, "DD-PBE0": 0.46, "HISS": 0.51, "HSE06, relaxed": 0.74}, "methods_agree_on_that_one's_sign": true, "diffusivity": {"100 °C": {"log10_of_D_in_cm²/s": {"r²SCAN": -13.4, "HSE06": -14.0, "DD-PBE0": -14.1, "HISS": -15.8, "HSE06, relaxed": -13.9}, "range_in_decades": 2.4, "log10_of_D_at_the_edge": "the same", "proton's_over_deuteron's_in_r²SCAN": 2.7}, "200 °C": {"log10_of_D_in_cm²/s": {"r²SCAN": -11.0, "HSE06": -11.4, "DD-PBE0": -11.5, "HISS": -12.7, "HSE06, relaxed": -11.3}, "range_in_decades": 1.7, "log10_of_D_at_the_edge": "the same", "proton's_over_deuteron's_in_r²SCAN": 2.2}, "300 °C": {"log10_of_D_in_cm²/s": {"r²SCAN": -9.4, "HSE06": -9.7, "DD-PBE0": -9.7, "HISS": -10.6, "HSE06, relaxed": -9.6}, "range_in_decades": 1.2, "log10_of_D_at_the_edge": "the same", "proton's_over_deuteron's_in_r²SCAN": 2.0}, "400 °C": {"log10_of_D_in_cm²/s": {"r²SCAN": -8.3, "HSE06": -8.5, "DD-PBE0": -8.5, "HISS": -9.2, "HSE06, relaxed": -8.4}, "range_in_decades": 0.9, "log10_of_D_at_the_edge": "the same", "proton's_over_deuteron's_in_r²SCAN": 1.8}}, "Arrhenius_fit_of_D": {"activation_energy_eV": {"r²SCAN": 0.85, "HSE06": 0.92, "DD-PBE0": 0.93, "HISS": 1.09, "HSE06, relaxed": 0.91}, "log10_of_D0_in_cm²/s": {"r²SCAN": -2.0, "HSE06": -1.6, "DD-PBE0": -1.6, "HISS": -1.1, "HSE06, relaxed": -1.6}}, "notes": ["The defect was undone at 40 minima of charge +1, and the film gained under 0.05 eV at each.", "At 1 of these sites and saddles the modes failed, or didn't suit a minimum or a saddle, so the others' stand in."], "run_times": ["rough r²SCAN relaxations of a search, in our DFT code, 46 runs (145 atoms): 32 to 349 s each on 4 vCPUs (AMD EPYC, Intel Xeon).", "rough r²SCAN searches for saddles, from guesses or nudged elastic bands, with their descents, in our DFT code, 358 runs (146 atoms): 72 to 3,354 s each on 4 vCPUs (AMD EPYC, Intel Xeon).", "r²SCAN relaxation and single point, in our DFT code, 7 runs (146 atoms): 169 to 427 s each on 8 vCPUs (AMD EPYC, Intel Xeon).", "single points in HSE06, DD-PBE0, HISS, with the search for lower states, in our DFT code, 19 runs (146 atoms): 35 to 54 s each on one H100.", "HSE06 relaxation and single point, in our DFT code, 7 runs (146 atoms): 21 to 30 s each on one H100.", "the whole cell's rough r²SCAN force constants, by finite differences, in our DFT code, 19 runs (146 atoms): 106 to 140 s each on one H100.", "r²SCAN saddle search and single point, in our DFT code, 12 runs (146 atoms): 157 to 531 s each on 8 vCPUs (AMD EPYC, Intel Xeon).", "HSE06 saddle search and single point, in our DFT code, 12 runs (146 atoms): 25 to 37 s each on one H100.", "the molecule H₂ in each method, in our DFT code (2 atoms): 42 s on one H200."]}